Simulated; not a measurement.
{"formula": "Ca2CuO2Br2", "space_group": "I4/mmm", "property": "magnetic ground state among collinear orders", "method": {"name": "r²SCAN+rVV10", "program": "dft", "known_error": "On insulators without a U in our tests, it told rightly whether a magnet has a net moment or is an antiferromagnet in 124 of 135, missed measured ordered moments by 0.4 μB on average, and gave an order to 9 of 22 that really have none. Its competing phases and elements may have used one too. Put on one zero, their energies agreed within 0.13 meV per atom in nine of ten, but about one magnetic run in fifty ended in another state."}, "notes": ["The moments are spins alone, and a site's is that within a sphere whose radius is about 0.4 of its atom's shortest bond.", "Without a U, the gap in r²SCAN+rVV10 of a compound with moments on an open d shell can be several times too narrow."], "caution": "Some of these results are doubtful; see the notes after them.", "values": {"magnetic_order": "antiferromagnetic", "kind_of_order_is_decided_in_this_method": true, "net_moment_μB_per_formula_unit": 0.0, "site_moments_μB": {"Cu": [0.5, -0.5]}, "list_of_orders": [{"order": "the ground state's order (spins opposed in all of the Cu–Cu pairs at 3.84 Å)", "energy_meV_per_magnetic_atom": -82}, {"order": "parallel spins (0.1 μB on Cu)", "energy_meV_per_magnetic_atom": 0}, {"order": "no moments", "energy_meV_per_magnetic_atom": 8.7}]}, "structure": {"cell": {"a": 3.844, "c": 17.205}, "sites": [["Ca", "4e", 0, 0, 0.4102], ["Cu", "2a", 0, 0, 0], ["O", "4c", 0, 0.5, 0], ["Br", "4e", 0, 0, 0.1715]], "relaxed_in": "r²SCAN+rVV10", "starting_structure": "a measured one from the Crystallography Open Database"}, "ground_state": {"method": "r²SCAN+rVV10", "program": "dft", "energy_above_hull_meV_per_atom": 0}, "notes_on_the_results": {"notes": ["By their coarse meshes of k-points, the list's energies can be several meV off.", "Spins are opposed in all of the Cu–Cu pairs at 3.84 Å and in none at 5.44 Å. The spins form alternating (110) layers, 2.7 Å apart. The pairs that O bridges at over 140° are Cu–O–Cu at 3.84 Å (180°), all opposed.", "This is the lowest state found from five collinear starts. The list's distances and energies, per Cu, are from rougher runs with fewer k-points, on the structure relaxed from parallel spins. With the two compared states relaxed and with the full k-points, this state lies 88 meV per Cu below parallel spins. In the list, the states at 0 and +8.7 are metals."]}}